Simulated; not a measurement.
{"formula": "Sr7ZrSi6O21", "space_group": "R-3", "property": "band gap under pressure", "method": {"name": "r²SCAN, from cells of slightly less and more volume with the shape and atoms relaxed, at 0 K", "program": "dft", "known_error": "In our tests of r²SCAN on nine mostly stiff crystals without moments, the gap's dE/d ln V was on average 1.0 eV from the measured one and its dE/dP 7 meV per GPa, though a soft crystal's error per GPa can be many times that."}, "notes": ["The remaining notes are on the crystal's structure and ground state.", "The gap in r²SCAN is typically 20 to 30% too narrow, by our tests."], "caution": "Some of these results are doubtful; see the notes after them.", "values": {"gap_slope_with_pressure_meV_per_GPa": null, "gap_slope_with_log_volume_eV": null, "least_direct_gap_slope_with_log_volume_eV": null, "hydrostatic_bulk_modulus_GPa": 88.3}, "structure": {"cell": {"a": 13.467, "c": 9.712}, "sites": [["Sr", "3a", 0, 0, 0], ["Sr", "18f", 0.0284, 0.4522, 0.3222], ["Zr", "3b", 0, 0, 0.5], ["Si", "18f", 0.0553, 0.2198, 0.2612], ["O", "9e", 0.5, 0, 0], ["O", "18f", 0.0077, 0.8743, 0.6164], ["O", "18f", 0.0355, 0.7412, 0.7845], ["O", "18f", 0.073, 0.8909, 0.1394]], "relaxed_in": "r²SCAN", "starting_structure": "a calculated one from the Materials Project"}, "ground_state": {"method": "r²SCAN", "program": "dft", "energy_above_hull_meV_per_atom": 24, "band_gap_eV": 5.17, "magnetic_order": "none"}, "notes_on_the_results": {"notes": ["With 2% less and more volume (steps of 0.02 in ln V), and the shape and atoms relaxed, the pressure changes by +1.84 and −1.69 GPa, which is a bulk modulus of 88.3 GPa. Each 1% of volume changes a by 0.28% and c by 0.43%.", "The r²SCAN gap changes by +74 meV when squeezed and by −84 meV when stretched. Those make no single slope. The squeezed side alone gives a dE/d ln V of −3.69 eV and the stretched side −4.19, and neither counts as a result.", "The least direct gap changes by +72 meV when squeezed and by −80 meV when stretched. Those make no single slope. The squeezed side alone gives a dE/d ln V of −3.60 eV and the stretched side −4.02, and neither counts as a result."]}, "run_times": {"this_property": ["r²SCAN relaxation in a fixed cell, 5 runs (35 atoms, 100 k-points): from 16 s (2 steps) to 40 s (6 steps) on 16 vCPUs (AMD EPYC), summing to 2.3 min.", "r²SCAN single point with band energies, 3 runs (35 atoms, 3×3×3 k-mesh, bands at 28 k-points): 12 to 16 s each on 16 vCPUs (AMD EPYC), summing to 41 s.", "Together these used 47 vCPU-minutes."]}}